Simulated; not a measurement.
{"formula": "NaO2", "space_group": "Pnnm", "property": "infrared spectrum", "method": {"name": "r²SCAN, from the harmonic vibrations at Γ and the Born charges, with those charges from Berry phases, and with the electronic permittivity in HSE06", "program": "dft", "known_error": "In our tests of r²SCAN on 200 measured infrared and Raman lines of 41 crystals, half of the frequencies were within 1.6% and nine in ten within 7%, soft ones worst, but no intensity was compared with a measurement; none of those tests was on a magnet."}, "notes": ["In our tests HSE06's electronic permittivity was 5% below the measured one in MnO, and 7 to 25% below PBEsol+U's in four oxides.", "By symmetry, the optical modes are 2Ag + 2B1g + B2g + B3g, seen in Raman spectra alone; B1u + 3B2u + 3B3u, seen in infrared spectra alone; and 2Au, seen in neither.", "Only a few kinds of bond are examined in naming a mode's motion, so it may also stretch others.", "The magnetic order has less symmetry than the atoms, and the modes are averaged over its domains, so any splitting that it causes is left out.", "The lines are at their harmonic, transverse frequencies. Stability away from Γ wasn't calculated. Intensities are areas, averaged over directions and for a mole of the formula as it's written. A relative one has the largest as 100, and is null where symmetry forbids the line. Brackets give the direction of the field that is absorbed. Only the main shares of the kinetic energy are given.", "The remaining notes are on the crystal's structure and ground state.", "Where the moments lie on non-metals, the gap in r²SCAN can be far narrower than a hybrid functional's.", "r²SCAN can choose the wrong magnetic order, or give one to a crystal that really has none."], "caution": "Some of these results are doubtful; see the notes after them.", "structure": {"cell": {"a": 4.344, "b": 5.534, "c": 3.285}, "sites": [["Na", "2a", 0, 0, 0], ["O", "4g", 0.1119, 0.4177, 0]], "relaxed_in": "r²SCAN", "starting_structure": "a measured one from the Crystallography Open Database"}, "values": {"infrared_active_lines": 7, "strongest_line_cm-1": 208, "its_intensity_km_per_mol": 75.9, "total_intensity_km_per_mol": 245, "highest_polar_longitudinal_frequency_cm-1": 339, "lines": [{"frequency_cm-1": 76, "symmetry": "Au", "relative_intensity": null, "raman_active": false, "kinetic_energy": "O 53%, Na 47%"}, {"frequency_cm-1": 115, "symmetry": "B2u (∥ b)", "relative_intensity": 2, "raman_active": false, "kinetic_energy": "O 59%, Na 41%", "motion": "shifts O₂ groups"}, {"frequency_cm-1": 153, "symmetry": "B3u (∥ a)", "relative_intensity": 12, "raman_active": false, "kinetic_energy": "O 66%, Na 34%", "motion": "shifts O₂ groups"}, {"frequency_cm-1": 172, "symmetry": "B2g", "relative_intensity": null, "raman_active": true, "kinetic_energy": "O 100%", "motion": "turns O₂ groups"}, {"frequency_cm-1": 177, "symmetry": "B3g", "relative_intensity": null, "raman_active": true, "kinetic_energy": "O 100%", "motion": "turns O₂ groups"}, {"frequency_cm-1": 208, "symmetry": "B1u (∥ c)", "relative_intensity": 100, "raman_active": false, "kinetic_energy": "Na 58%, O 42%"}, {"frequency_cm-1": 215, "symmetry": "Au", "relative_intensity": null, "raman_active": false, "kinetic_energy": "Na 53%, O 47%"}, {"frequency_cm-1": 218, "symmetry": "B2u (∥ b)", "relative_intensity": 26, "raman_active": false, "kinetic_energy": "Na 68%, O 32%"}, {"frequency_cm-1": 224, "symmetry": "B3u (∥ a)", "relative_intensity": 90, "raman_active": false, "kinetic_energy": "Na 75%, O 25%"}, {"frequency_cm-1": 233, "symmetry": "B1g", "relative_intensity": null, "raman_active": true, "kinetic_energy": "O 100%", "motion": "turns O₂ groups"}, {"frequency_cm-1": 239, "symmetry": "Ag", "relative_intensity": null, "raman_active": true, "kinetic_energy": "O 100%", "motion": "turns O₂ groups"}, {"frequency_cm-1": 275, "symmetry": "B3u (∥ a)", "relative_intensity": 22, "raman_active": false, "kinetic_energy": "O 50%, Na 50%"}, {"frequency_cm-1": 275, "symmetry": "B2u (∥ b)", "relative_intensity": 71, "raman_active": false, "kinetic_energy": "O 51%, Na 49%"}, {"frequency_cm-1": 1209, "symmetry": "B1g", "relative_intensity": null, "raman_active": true, "kinetic_energy": "O 100%", "motion": "stretches O–O"}, {"frequency_cm-1": 1232, "symmetry": "Ag", "relative_intensity": null, "raman_active": true, "kinetic_energy": "O 100%", "motion": "stretches O–O"}]}, "ground_state": {"method": "r²SCAN", "program": "dft", "energy_above_hull_meV_per_atom": 0, "magnetic_order": "antiferromagnetic"}, "notes_on_the_results": {"notes": ["Those differ slightly, which adds to the error of any difference between the runs, and can by itself fail a check.", "The second strongest line, at 224 cm⁻¹, is 90% as strong as the strongest, so a small error could make them change places.", "The Born charges, as means over directions and each element's atoms, are 1.05 for Na and −0.53 for O."]}, "run_times": {"this_property": ["r²SCAN finite-difference Γ-point phonons with their ground state (12 atoms, 150 k-points, spin-polarised): 2.4 min on 16 vCPUs (Intel Xeon).", "r²SCAN single point with Berry-phase polarisation, 8 runs (12 atoms, 7×7×7 k-mesh, spin-polarised): 8 to 89 s each on 16 vCPUs (Intel Xeon), summing to 7.6 min.", "r²SCAN single point with Berry-phase polarisation, 2 runs (12 atoms, 7×7×7 k-mesh, spin-polarised): 87 to 97 s each on 16 vCPUs (Intel Xeon).", "HSE06 single point (12 atoms, 48 k-points, spin-polarised): 24 s on 16 vCPUs (Intel Xeon).", "HSE06 DFPT permittivity and Born charges with their ground state (12 atoms, 48 k-points, further k-points of its own for the field's response, spin-polarised): 4.0 min on 32 vCPUs (Intel Xeon).", "Together these used 5.7 vCPU-hours."]}}